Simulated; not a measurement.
{"formula": "LaYSc6", "space_group": "P-6m2", "property": "orbital make-up of the electronic states", "method": {"name": "r²SCAN, with Löwdin's projections of the states", "program": "our DFT code", "known_error": "In our tests on 61 crystals, our DFT code and VASP agreed within 0.05 eV on a centre and 1 point on a share nine times in ten, but another choice of orbitals often changes a share by 10 to 60% of itself, and typically moves a centre by 0.1 eV, or by 0.3 for an early metal's d and 0.7 for a metal's p."}, "notes": ["Our DFT code projects the states on free atoms' orbitals, made orthogonal by Löwdin's method, and our own script averages over energy, so counts and shares are approximate.", "A shell's centre is the mean energy of the middle 80% of its filled states, over all its element's atoms, and its marks are the means around their 10% and 90% points. Its count includes its share of the bonds, so a formally empty shell has one too.", "Energies are from the Fermi level, and states are counted down to −12 eV, or −17 for La 5d, Y 4d and Sc 3d. A shell may have gaps between its marks, so its centre is a mean and needn't be a level. Weight in a distant band can pull a mark far out, and the centre too.", "Densities of states are of both spins, and are converged to about 5%, except beside narrow peaks and in dips. Those at the Fermi level are averaged over about 0.1 eV, so beside a steep edge they take in its tail.", "The rest of the states lies in shells that aren't named, such as most elements' outer s, or in no orbital, as between the atoms. Most metals' empty p shells aren't projected on, so their neighbours' counts and shares take in part of that weight.", "The d shells of La, Y and Sc are wide enough to take in part of the neighbours' states, so their weight in the filled states and at the Fermi level can be too high.", "The f shell of La is empty in the free atom, so its count is mixed in from other states, and its weight in the filled states and at the Fermi level depends much on the projection.", "The remaining notes are on the crystal's structure and ground state.", "r²SCAN can give a metal moments that are too large, or that the real one lacks, and can choose the wrong order."], "values": {"filled_shells": {"La 5d": {"electrons_per_atom": 3.0, "centre_eV": -1.19, "lower_mark_eV": -2.3, "upper_mark_eV": -0.3}, "La 4f": {"electrons_per_atom": 0.1, "centre_eV": -0.51, "lower_mark_eV": -1.3, "upper_mark_eV": -0.1}, "Y 4d": {"electrons_per_atom": 2.3, "centre_eV": -1.01, "lower_mark_eV": -2.1, "upper_mark_eV": -0.3}, "Sc 3d": {"electrons_per_atom": 1.8, "centre_eV": -0.86, "lower_mark_eV": -2.0, "upper_mark_eV": -0.2}}, "states_at_the_fermi_level_per_eV_per_atom": 1.13, "mean_states_per_eV_per_atom_in_ranges_from_the_fermi_level": {"−1.5 to 0 eV": 1.23, "−0.3 to 0 eV": 1.12, "0 to 0.3 eV": 1.19, "0 to 1.5 eV": 1.68}, "shares_at_the_fermi_level_percent": {"Sc 3d": 66, "Y 4d": 11, "La 5d": 10, "La 4f": 2, "the rest": 12}, "states_at_the_fermi_level_per_eV_per_atom_of_its_element": {"La 5d": 0.93, "La 4f": 0.14, "Y 4d": 0.95, "Sc 3d": 0.99}}, "structure": {"cell": {"a": 6.839, "c": 5.438}, "sites": [["La", "1a", 0, 0, 0], ["Y", "1d", "1/3", "2/3", 0.5], ["Sc", "3j", 0.5047, 0.4953, 0], ["Sc", "3k", 0.8281, 0.1719, 0.5]], "relaxed_in": "r²SCAN", "starting_structure": "a calculated one from the Alexandria database"}, "ground_state": {"method": "r²SCAN", "program": "our DFT code", "energy_above_hull_meV_per_atom": 53, "magnetic_order": "ferromagnetic"}, "notes_on_the_results": {"notes": ["Within 1.5 eV of the Fermi level the density of states, per eV and atom and averaged over about 0.1 eV, is highest (2.22) at the upper end of that range. Within 1.5 eV of the Fermi level it is lowest (0.76) at the lower end of that range."]}, "run_times": {"this_property": ["Our DFT code, r²SCAN single point with density of states (8 atoms, 252 k-points, 1,452-point k-mesh for the density of states, spin-polarised): 44 s on 16 vCPUs (AMD EPYC)."]}}